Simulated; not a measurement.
{"formula": "CuZn2GaSe4", "space_group": "I-42m", "property": "lattice thermal conductivity", "of": {"temperature_K": 600}, "method": {"name": "the phonons' Boltzmann equation with three-phonon, four-phonon and isotope scattering, and wave-like tunnelling between branches, on forces from r²SCAN", "program": "The DFT code, phono3py 4.13 and FourPhonon 1.3, with our own scripts for the force constants", "known_error": "In our test of r²SCAN near 300 K on 44 crystals that are bonded in three dimensions, it lay typically 13% above single crystals' measured values and 50% above polycrystals', and one in ten was off by a factor of 2."}, "notes": ["The crystal is taken as perfectly ordered, and any mixing of its elements on one kind of site, as in a solid solution, would usually lower the conductivity, and greatly if their masses differ widely.", "The conductivity is a mean over directions, for the perfect lattice as it is at 0 K, whether or not that survives to this temperature.", "The force constants were fitted to the forces in 140 randomly displaced supercells, with Born charges found by perturbation theory with r²SCAN.", "The strongest bonds set the cubic forces' share, which says little of a loosely held atom.", "The carriers' medians are weighted by the heat that each mode carries, and that of the free path needn't be the product of the other two. These medians follow whichever modes still carry the heat, so more scattering can raise them.", "Branches are counted from the lowest at each wavevector.", "The phonons' mesh has 1,210 wavevectors, and a listed mode's share of the heat is that of all its equivalent wavevectors together. The modes nearest Γ also stand for the longer waves that the mesh misses, so their shares, and those of the lowest frequencies, depend on the mesh. The four-phonon rates are sampled at random, so the lifetime and share of a mode that is scattered mostly that way can be far off.", "Tunnelling between branches is in the conductivity, and is left out of the shares of the heat and of the medians.", "The grains' walls are taken to scatter every phonon. The values by axis within one grain have the bulk crystal's tunnelling.", "Wavevectors q are in the reciprocal axes of the conventional cell.", "The remaining notes are on the crystal's structure and ground state.", "r²SCAN puts Cu's and Ag's filled d levels too high, so such a compound's gap is typically 0.6 to 1.1 eV too narrow, and can close."], "structure": {"cell": {"a": 5.641, "c": 11.197}, "sites": [["Cu", "2a", 0, 0, 0], ["Zn", "4d", 0, 0.5, 0.25], ["Ga", "2b", 0, 0, 0.5], ["Se", "8i", 0.2492, 0.2492, 0.1226]], "relaxed_in": "r²SCAN", "starting_structure": "a calculated one from the Materials Project"}, "values": {"conductivity_W_per_m_K": 4.2, "conductivity_by_axis_W_per_m_K": {"a": 4.0, "b": 4.0, "c": 4.4}, "isotopically_pure_conductivity_W_per_m_K": 4.2, "conductivity_in_100_nm_grains_W_per_m_K": 2.5, "conductivity_by_axis_within_one_100_nm_grain_W_per_m_K": {"a": 2.5, "b": 2.5, "c": 2.5}, "frequency_below_which_heat_is_carried_in_100_nm_grains_cm-1": {"50%": 48, "90%": 102}, "percent_of_heat_by_the_lowest_three_branches_in_100_nm_grains": 73, "lattice_thermal_diffusivity_mm2_per_s": 2.3, "isochoric_heat_capacity_MJ_per_m3_K": 1.83, "heat_carriers": {"median_free_path_nm": 64, "median_speed_km_per_s": 2.3, "median_lifetime_ps": 26, "percent_of_heat_capacity_that_carries_half_the_heat": 0.74}, "frequency_below_which_heat_is_carried_cm-1": {"50%": 37, "90%": 83}, "percent_of_heat_by_frequency_cm-1": {"0 to 20": 16, "20 to 40": 41, "40 to 60": 23, "60 to 80": 9, "80 to 100": 4, "100 to 120": 3, "over 120": 4}, "percent_of_heat_by_branch": {"1": 37, "2": 26, "3": 21, "4": 1, "5": 2, "6": 2, "7 to 24": 11}, "modes_that_carry_the_most_heat": [{"branch": 1, "at": "q = (1/11, 0, 0)", "equivalent_wavevectors": 4, "frequency_cm-1": 14, "speed_km_per_s": 2.6, "lifetime_ps": 180, "percent_of_heat": 4.0}, {"branch": 3, "at": "q = (1/11, 0, 0)", "equivalent_wavevectors": 4, "frequency_cm-1": 22, "speed_km_per_s": 4.1, "lifetime_ps": 70, "percent_of_heat": 4.0}, {"branch": 3, "at": "q = (1/11, 0, 1/5)", "equivalent_wavevectors": 8, "frequency_cm-1": 36, "speed_km_per_s": 4.4, "lifetime_ps": 29, "percent_of_heat": 3.5}, {"branch": 2, "at": "q = (1/11, 0, 0)", "equivalent_wavevectors": 4, "frequency_cm-1": 15, "speed_km_per_s": 2.7, "lifetime_ps": 150, "percent_of_heat": 3.5}, {"branch": 1, "at": "q = (1/11, 0, 1/5)", "equivalent_wavevectors": 8, "frequency_cm-1": 15, "speed_km_per_s": 1.9, "lifetime_ps": 150, "percent_of_heat": 3.3}, {"branch": 3, "at": "q = (0, 0, 1/5)", "equivalent_wavevectors": 2, "frequency_cm-1": 25, "speed_km_per_s": 4.1, "lifetime_ps": 87, "percent_of_heat": 2.9}, {"branch": 1, "at": "q = (1/11, 1/11, 0)", "equivalent_wavevectors": 4, "frequency_cm-1": 14, "speed_km_per_s": 1.8, "lifetime_ps": 190, "percent_of_heat": 1.9}, {"branch": 1, "at": "q = (2/11, 1/11, 1/5)", "equivalent_wavevectors": 16, "frequency_cm-1": 28, "speed_km_per_s": 2.1, "lifetime_ps": 43, "percent_of_heat": 1.8}], "heat_capacity_weighted_anharmonic_linewidth_percent_of_frequency": 3.5, "that_linewidth_without_four_phonon_scattering_percent": 2.0, "cubic_forces_at_classical_thermal_displacements_percent_of_harmonic": 29, "four_phonon_percent_of_heat_carrying_phonons_scattering": 23, "tunnelling_percent_of_conductivity": 5}, "ground_state": {"method": "r²SCAN", "program": "dft", "energy_above_hull_meV_per_atom": 4, "magnetic_order": "none"}, "notes_on_the_results": {"notes": ["The conductivity would be 31% higher without four-phonon scattering, and 1% lower in the relaxation-time approximation.", "Our own correction for the longest sound waves, which phono3py's mesh samples poorly, gives 13% of the conductivity.", "Tunnelling isn't calculated again for the mean values without four-phonon scattering, with one isotope of each element and in grains, but is held at 0.22 W/(m K).", "By the fitted force constants, the lowest optical mode at Γ is 68 cm⁻¹, moving the atoms mostly perpendicular to c, with 37% of its kinetic energy on Se, 31% on Cu and 29% on Zn; and the lowest mode of the waves that double the cell, at q = (1/2, 1/2, 0), is 54 cm⁻¹, with 48% of its kinetic energy on Se, 34% on Zn and 11% on Cu.", "A separate calculation of its harmonic spectrum, by frozen waves, found no imaginary mode at its own wavevectors."]}, "run_times": {"this_property": ["Drawing of randomly displaced supercells: 1 s on 4 vCPUs (AMD EPYC).", "r²SCAN single point, 54 runs: from 9 s (40 atoms, 9 k-points) to 24 s (40 atoms, 16 k-points) on 16 vCPUs (AMD EPYC), summing to 14 min.", "r²SCAN single point, 90 runs: from 21 s (24 atoms, 12 k-points) to 53 s (32 atoms, 12 k-points) on 4 vCPUs (AMD EPYC), summing to 49 min.", "r²SCAN DFPT permittivity and Born charges with their ground state (8 atoms, 147 k-points, 8×8×8 k-mesh for the density and further k-points of its own for the field's response): 29 s on 16 vCPUs (AMD EPYC).", "phono3py and FourPhonon, phonon Boltzmann transport with three-phonon scattering and randomly sampled four-phonon processes, after a fit of force constants to given forces (8 atoms, 1,210 three-phonon q-points): 3.3 min on 16 vCPUs (AMD EPYC).", "Together these used 8.0 vCPU-hours."]}}